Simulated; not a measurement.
{"formula": "Ca2Ta2O7", "space_group": "Fd-3m", "property": "Raman spectrum", "method": {"name": "harmonic modes at Γ, from force constants, Born charges and Raman tensors by perturbation theory in r²SCAN, with Placzek's formula for a powder's areas at 532 nm and 300 K, off resonance", "program": "The DFT code, with our own scripts for the modes, their symmetries and their areas", "known_error": "In our tests on 40 insulators, half of 110 measured Raman lines were met within 1.4%, and nine in ten within 7%; the line of largest area was the one that is measured strongest in 8 of 10 crystals (whose spectra we took from memory), and no efficiency was set against a measured one."}, "notes": ["Strongest means of largest area. Widths aren't calculated, and a narrow line may stand taller.", "Only a few kinds of bond are examined in naming a mode's motion, so it may also stretch others.", "The values leave out spin–orbit coupling.", "The remaining notes are on the crystal's structure and ground state.", "A real form can lie above another if it is made at high pressure or temperature. DFT can also misrank two forms, as r²SCAN puts rutile above anatase, and hcp Co above bcc.", "The gap in r²SCAN is typically 20 to 30% too narrow, by our tests."], "caution": "Some of these results are doubtful; see the notes after them.", "values": {"lines_allowed_by_symmetry": 6, "strongest_line_cm-1": 518, "strongest_line_percent_of_area": 54, "strongest_line_efficiency_1e-9_per_cm_per_sr": 170, "total_efficiency_1e-9_per_cm_per_sr": 310, "lines": [{"frequency_cm-1": 314, "symmetry": "T2g", "area_percent_of_strongest": 40, "kinetic_energy_and_motion": "O 100%"}, {"frequency_cm-1": 354, "symmetry": "Eg", "area_percent_of_strongest": 42, "kinetic_energy_and_motion": "O 100%"}, {"frequency_cm-1": 389, "symmetry": "T2g", "area_percent_of_strongest": "<1", "kinetic_energy_and_motion": "O 100%"}, {"frequency_cm-1": 482, "symmetry": "T2g", "area_percent_of_strongest": "<1", "kinetic_energy_and_motion": "O 100%"}, {"frequency_cm-1": 518, "symmetry": "A1g", "area_percent_of_strongest": 100, "kinetic_energy_and_motion": "O 100%"}, {"frequency_cm-1": 911, "symmetry": "T2g", "area_percent_of_strongest": 3, "kinetic_energy_and_motion": "O 100%; stretches Ta–O"}], "optical_modes_by_where_symmetry_allows_them": {"Raman": "A1g + Eg + 4T2g", "infrared": "7T1u", "neither Raman nor infrared": "3A2u + 3Eu + 2T1g + 4T2u"}, "mean_electronic_permittivity": 4.48}, "structure": {"origin_choice": 2, "cell": {"a": 10.432}, "sites": [["Ca", "16c", 0, 0, 0], ["Ta", "16d", 0.5, 0.5, 0.5], ["O", "8a", 0.125, 0.125, 0.125], ["O", "48f", 0.4326, 0.125, 0.125]], "relaxed_in": "r²SCAN", "starting_structure": "a measured one from the Crystallography Open Database"}, "ground_state": {"method": "r²SCAN", "program": "dft", "energy_above_hull_meV_per_atom": 15, "magnetic_order": "none"}, "notes_on_the_results": {"notes": ["In the vibration at 518 cm⁻¹, with the largest move of an atom taken as 0.1 Å, the first-order changes of length include +0.04 Å for Ta–O (1.97 Å long) and −0.07 to 0.00 Å for Ca–O (2.26 to 2.65 Å long, and changing most at 2.65).", "With a least direct gap of only 2.77 eV in r²SCAN, the Raman strengths are rough, and in our test a gap of 1.2 eV gave ZnO the wrong strongest line. They grow fast as a gap narrows, so any error in the gap shows in them, and a laser of 2.33 eV that is near the real gap, or above it, gives other strengths, by resonance.", "A separate calculation of its harmonic spectrum, by frozen waves, found no imaginary mode at its own wavevectors.", "The remaining notes are on the crystal's structure and ground state.", "The crystal lies 15 meV per atom above another structure of this formula, one built by analogy with a form of Ca₂Nb₂O₇, in space group P2_1."]}, "run_times": {"this_property": ["r²SCAN DFPT Γ-point phonons, permittivity and Born charges with their ground state (22 atoms, 4×4×4 k-mesh, further k-points of its own for the field's response): 51 s on 16 vCPUs (AMD EPYC).", "r²SCAN DFPT Raman tensors and χ⁽²⁾ with their ground state (22 atoms, 3×3×3 k-mesh, further k-points of its own for the field's response): 31 s on 16 vCPUs (AMD EPYC).", "Together these used 22 vCPU-minutes."]}}